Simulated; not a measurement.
{"formula": "NiSi", "space_group": "P2_13", "property": "optical response and colour of a metal", "method": {"name": "r²SCAN", "program": "dft", "known_error": "In our tests on 21 metals, its reflectance near 633 nm missed the measured one by 4 percentage points in the median, but by 19 to 28 in copper, TiN and AuAl₂, and in an earlier test by 38 in VN."}, "notes": ["The spectrum is that of independent particles, without local fields or spin–orbit coupling. The free electrons' damping isn't calculated, but taken as 0.1 eV. The transitions between bands are smeared by 0.1 eV, and their lifetimes, which would smooth peaks and dips, are left out.", "A reflectance is a flat surface's at normal incidence, and the colour is that of its mirror reflection in daylight. They and ε are means over polarisations. The film is free-standing and has that mean ε, and the sunlight is AM1.5G. The sphere is far smaller than the wavelength, and a value for a range is a mean over photon energy.", "The lowest plasmon is taken as the first energy at which ε₁ rises through zero with an ε₂ under 2, or under 5 if that zero is sharp. The strongest peak of energy loss can lie far higher. Over 8 eV ε₁ often grazes zero, so the plasmon can be many eV wide, and another zero could have counted. Its energy hasn't been tested against measurement.", "The remaining notes are on the crystal's structure and ground state.", "The measured crystal that matches it was made under high pressure, and may be only metastable at normal pressure.", "A real form can lie above another if it is made at high pressure or temperature. DFT can also misrank two forms, as r²SCAN puts rutile above anatase, and hcp Co above bcc."], "structure": {"cell": {"a": 4.464}, "sites": [["Ni", "4a", 0.1013, 0.1013, 0.1013], ["Si", "4a", 0.4032, 0.4032, 0.4032]], "relaxed_in": "r²SCAN", "starting_structure": "a measured one from the Crystallography Open Database"}, "values": {"unscreened_plasma_energy_of_free_electrons_eV": 2.93, "lowest_plasmon_eV": 21.37, "interband_onset_eV": null, "reflectance_percent": {"450 nm": 53, "550 nm": 54, "633 nm": 60, "650 nm": 60}, "permittivity_at_633_nm": {"ε1": -4.7, "ε2": 22}, "interband_ε2": {"0.5 eV": 76, "0.75 eV": 42, "1 eV": 40, "1.25 eV": 39, "1.5 eV": 39, "2 eV": 21, "3 eV": 10, "5 eV": 12}, "plasmonic_quality_−ε1/ε2_at_633_nm": 0.21, "colour_CIELAB": {"L*": 79, "a*": 1, "b*": 3, "C*": 3}, "sunlight_absorbed_by_an_opaque_piece_percent": 41, "daylight_through_a_10_nm_film_percent": 23, "absorption_of_a_small_sphere_in_water_um2_per_um3": {"400 to 700 nm": 17, "700 to 1350 nm": 3.8}, "mean_interband_ε2_from_800_to_2500_nm": 43}, "measured": ["Measured on NiSi (Pnma): plasma energy 3.8 eV (Drude fit to optical constants)."], "ground_state": {"method": "r²SCAN", "program": "dft", "energy_above_hull_meV_per_atom": 108, "magnetic_order": "none"}, "notes_on_the_results": {"notes": ["The mean ε₁ first rises through zero at 0.72 eV, but with an ε₂ of 45 that is too damped to count as a plasmon. The lowest zero that is sharp, or has little loss, is the plasmon at 21.37 eV.", "Up to 8 eV, the mean ε₂ of the transitions between bands has a local peak of 16 at 6.0 eV. It is already over 1 at 0.3 eV, the lowest energy that is looked at, so no onset is given. A clear window, in which it stays under 1 just above the plasmon, is looked for only where the plasmon lies under 5 eV.", "Between 0.5 and 5 eV, a small sphere of it in water absorbs with its most prominent peak at 3.13 eV, where its cross-section for each volume is 31 μm² per μm³ and ε is 0.23 + 9.3i. The sphere's plasmon needs ε₁ near −3.5 and a small ε₂.", "The remaining notes are on the crystal's structure and ground state.", "The crystal lies 108 meV per atom above another structure of this formula, a measured one (COD 2300558) in space group Pnma."]}, "run_times": {"this_property": ["r²SCAN single point with independent-particle optics (8 atoms, 686 k-points, 50 empty bands): 15 min on 4 vCPUs (Intel Xeon)."]}}